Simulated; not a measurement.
{"formula": "Mg2SnS4", "space_group": "Pnma", "property": "point defect", "of": {"defect": "Sb on Sn's site"}, "method": {"name": "DD-RSH-CAM supercell at one k-point, with the atoms held where r²SCAN left them after a search in PBEsol, and corrected for its size", "program": "VASP 6.6.1, with our DFT code for the band gap and the permittivities, and pydefect 0.10.1 for the correction", "known_error": "Seventeen donors' levels were 0.19 eV from measured ones on average, but the six deeper than 0.1 eV were 0.4 off and the worst 1.7."}, "notes": ["Charges from +1 to −1 were calculated, in a supercell of 56 atoms whose images lie 9.8 Å apart. There, at one mean-value k-point, away from Γ, VASP relaxed eleven defect structures with PBEsol, and then, with r²SCAN, the best at each charge that the defect held. A relaxation stops, often at its first step in the second functional, once it is predicted to gain under 4 meV more in the first or 8 meV in the second, and that gain is counted. One that runs out of steps may have up to 50 meV left. The size correction (after Kumagai and Oba) uses a static permittivity of 9.5 to 10.8 by axis.", "VASP then ran DD-RSH-CAM on three of the defect's structures and on the perfect cell, with the atoms held. Those are the states that were stable in r²SCAN or might become so, and the hybrid hasn't tested any other charge. The valence-band top is the perfect cell's highest level, moved by r²SCAN's step from its k-point to the true top, and the gap of 3.9 eV is DD-RSH-CAM's by our DFT code. These values leave out spin–orbit coupling, which hardly changes the ground state's gap. DD-RSH-CAM's share of exact exchange falls from 100% at short range to 20% at long range, which is the inverse of the crystal's electronic permittivity, and is half way between at 0.4 Å.", "Only the nearest neighbours are listed, so longer bonds may be left out.", "The remaining notes are on the crystal's structure and ground state.", "The gap in r²SCAN is typically 20 to 30% too narrow, by our tests."], "caution": "Some of these results are doubtful; see the notes after them.", "values": {"host_band_gap_eV": 3.89, "stable_charges": [1, 0, -1], "transition_levels": [{"charges": "+1/0", "above_valence_band_eV": 2.57, "below_conduction_band_eV": 1.31}, {"charges": "0/-1", "above_valence_band_eV": 2.73, "below_conduction_band_eV": 1.16}]}, "structure": {"cell": {"a": 13.011, "b": 7.541, "c": 6.242}, "sites": [["Mg", "4a", 0, 0, 0], ["Mg", "4c", 0.2306, 0.25, 0.4987], ["Sn", "4c", 0.41, 0.25, 0.9247], ["S", "4c", 0.0752, 0.25, 0.7511], ["S", "4c", 0.4078, 0.25, 0.3036], ["S", "8d", 0.1683, 0.5041, 0.2428]], "relaxed_in": "r²SCAN", "starting_structure": "a calculated one from the Materials Project"}, "ground_state": {"method": "r²SCAN", "program": "our DFT code", "energy_above_hull_meV_per_atom": 10, "magnetic_order": "none"}, "notes_on_the_results": {"notes": ["As the Fermi level rises through the gap, the defect's charge goes from +1 to 0, then −1. (+1/0) lies 2.57 eV above the valence-band top and 1.31 eV below the conduction-band bottom. (0/−1) lies 2.73 eV above the valence-band top and 1.16 eV below the conduction-band bottom.", "Counting from the valence-band top, the study from r²SCAN's energies, in HSE06's gap of 3.2 eV, has (+1/0) at 1.92 eV; (0/−1) at 2.25 eV. That puts (+1/0) 1.32 eV and (0/−1) 0.99 eV below HSE06's conduction-band bottom.", "At a charge of +1, it has 4 S at 2.35 to 2.37 Å, where Sn had 4 S at 2.37 to 2.41 Å. At a charge of 0, with one unpaired electron and 91% of the atoms' spin on four S and one Sb, it has 4 S at 2.46 to 2.53 Å, where Sn had 4 S at 2.37 to 2.41 Å. At a charge of −1, it has 4 S at 2.52 to 2.66 Å, where Sn had 4 S at 2.37 to 2.41 Å, and lies 0.4 Å off the site.", "The charge 0 is stable by only 0.08 eV, which is within this method's error, so it may not be stable at all."]}, "run_times": {"this_property": ["Our DFT code, r²SCAN DFPT permittivity and Born charges with their ground state (28 atoms, 24 k-points, further k-points of its own for the field's response): 74 s on 16 vCPUs (AMD EPYC).", "Our DFT code, RPA@r²SCAN dielectric matrix at one q-point with its ground state (28 atoms, 2 k-points, 2,555 empty bands, 100 eV screening cutoff): 3.7 min on 16 vCPUs (Intel Xeon).", "Our DFT code, DD-RSH-CAM single point (28 atoms, 18 k-points): 2.1 min on 32 vCPUs (Intel Xeon).", "Our DFT code, r²SCAN single point (28 atoms, 18 k-points): 11 s on 4 vCPUs (AMD EPYC).", "Our DFT code, HSE06 single point (28 atoms, 18 k-points): 98 s on 32 vCPUs (Intel Xeon).", "Our DFT code, r²SCAN single point with band energies (28 atoms, 32 k-points, bands at 4 k-points): 16 s on 4 vCPUs (AMD EPYC).", "Our DFT code, r²SCAN DFPT Γ-point phonons, permittivity and Born charges with their ground state (28 atoms, 24 k-points, further k-points of its own for the field's response): 2.8 min on 16 vCPUs (AMD EPYC).", "pydefect, finite-size charge corrections, 12 runs: 2 to 3 s each on 4 vCPUs, summing to 26 s.", "Its runs, timed or not, include those on the perfect crystal, and the semilocal search for the defect's structures."]}}